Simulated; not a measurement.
{"formula": "C11H12O3", "space_group": "C2", "property": "electric field gradients and quadrupole couplings", "method": {"name": "r²SCAN+rVV10", "program": "dft", "known_error": "In our tests on 74 crystals, 83 quadrupole couplings of various elements lay typically 10% from the measured ones, and within 25% four times in five, though small ones can be far off."}, "notes": ["The gradients are for atoms at rest. Vzz is the tensor's principal value of largest size. A coupling is the size of eQVzz/h, for the isotope's tabulated quadrupole moment Q (Stone, IAEA, INDC(NDS)-0833, 2021). A site's number counts its element's sites in the structure's order.", "Our tests had no ²H. Where water or a CH₃, NH₃ or NH₄ group turns, a measured coupling is an average, and can be far smaller.", "The remaining notes are on the crystal's structure and ground state.", "In a crystal of molecules, the gap in r²SCAN+rVV10 was typically 35 to 45% narrower than by G₀W₀ in our tests."], "caution": "Some of these results are doubtful; see the notes after them.", "structure": {"cell": {"a": 31.974, "b": 3.731, "c": 7.378, "beta": 98.33}, "sites": [["C", "4c", 0.0378, -0.0006, 0.3429], ["C", "4c", 0.0575, 0.5, 0.8642], ["C", "4c", 0.0868, 0.2506, 0.1642], ["C", "4c", 0.0944, 0.4154, -0.0017], ["C", "4c", 0.1201, 0.1832, 0.3038], ["C", "4c", 0.1362, 0.4964, 0.9739], ["C", "4c", 0.1448, 0.6828, 0.8026], ["C", "4c", 0.1615, 0.2584, 0.2807], ["C", "4c", 0.1698, 0.4109, 0.1135], ["C", "4c", 0.1957, 0.1586, 0.4323], ["C", "4c", 0.2133, 0.4599, 0.0769], ["H", "4c", 0.0044, 0.9309, 0.3196], ["H", "4c", 0.0269, 0.4791, 0.9164], ["H", "4c", 0.0443, 0.1882, 0.4565], ["H", "4c", 0.0566, 0.7582, 0.3739], ["H", "4c", 0.1141, 0.0574, 0.4296], ["H", "4c", 0.1197, 0.8734, 0.7571], ["H", "4c", 0.1447, 0.4916, 0.6899], ["H", "4c", 0.175, 0.8222, 0.822], ["H", "4c", 0.1827, 0.0099, 0.5381], ["H", "4c", 0.2121, 0.3944, 0.4947], ["H", "4c", 0.217, 0.4892, 0.9318], ["H", "4c", 0.2199, -0.0039, 0.3818], ["O", "4c", 0.0467, 0.1589, 0.1754], ["O", "4c", 0.058, 0.5904, 0.7049], ["O", "4c", 0.2449, 0.4605, 0.1925]], "relaxed_in": "r²SCAN+rVV10", "starting_structure": "a measured one from the Crystallography Open Database"}, "values": {"sites": {"C1": {"Vzz_1e21_V_per_m2": 5.15, "asymmetry": 0.09}, "C2": {"Vzz_1e21_V_per_m2": 4.95, "asymmetry": 0.27}, "C3": {"Vzz_1e21_V_per_m2": -3.87, "asymmetry": 0.29}, "C4": {"Vzz_1e21_V_per_m2": 1.07, "asymmetry": 0.37}, "C5": {"Vzz_1e21_V_per_m2": 1.59, "asymmetry": 0.23}, "C6": {"Vzz_1e21_V_per_m2": 3.88, "asymmetry": 0.11}, "C7": {"Vzz_1e21_V_per_m2": 1.07, "asymmetry": 0.84}, "C8": {"Vzz_1e21_V_per_m2": 4.23, "asymmetry": 0.09}, "C9": {"Vzz_1e21_V_per_m2": 1.43, "asymmetry": 0.12}, "C10": {"Vzz_1e21_V_per_m2": 1.04, "asymmetry": 0.39}, "C11": {"Vzz_1e21_V_per_m2": 5.09, "asymmetry": 0.3}, "H1": {"Vzz_1e21_V_per_m2": 2.71, "asymmetry": 0.1, "isotope": "2H", "quadrupole_coupling_size_MHz": 0.187, "highest_NQR_line_MHz": 0.145}, "H2": {"Vzz_1e21_V_per_m2": 2.48, "asymmetry": 0.04, "isotope": "2H", "quadrupole_coupling_size_MHz": 0.171, "highest_NQR_line_MHz": 0.13}, "H3": {"Vzz_1e21_V_per_m2": 2.63, "asymmetry": 0.1, "isotope": "2H", "quadrupole_coupling_size_MHz": 0.182, "highest_NQR_line_MHz": 0.141}, "H4": {"Vzz_1e21_V_per_m2": 2.77, "asymmetry": 0.08, "isotope": "2H", "quadrupole_coupling_size_MHz": 0.191, "highest_NQR_line_MHz": 0.147}, "H5": {"Vzz_1e21_V_per_m2": 2.9, "asymmetry": 0.11, "isotope": "2H", "quadrupole_coupling_size_MHz": 0.2, "highest_NQR_line_MHz": 0.155}, "H6": {"Vzz_1e21_V_per_m2": 2.81, "asymmetry": 0.06, "isotope": "2H", "quadrupole_coupling_size_MHz": 0.194, "highest_NQR_line_MHz": 0.149}, "H7": {"Vzz_1e21_V_per_m2": 2.78, "asymmetry": 0.04, "isotope": "2H", "quadrupole_coupling_size_MHz": 0.192, "highest_NQR_line_MHz": 0.146}, "H8": {"Vzz_1e21_V_per_m2": 2.75, "asymmetry": 0.05, "isotope": "2H", "quadrupole_coupling_size_MHz": 0.19, "highest_NQR_line_MHz": 0.145}, "H9": {"Vzz_1e21_V_per_m2": 2.84, "asymmetry": 0.04, "isotope": "2H", "quadrupole_coupling_size_MHz": 0.197, "highest_NQR_line_MHz": 0.149}, "H10": {"Vzz_1e21_V_per_m2": 2.81, "asymmetry": 0.03, "isotope": "2H", "quadrupole_coupling_size_MHz": 0.194, "highest_NQR_line_MHz": 0.147}, "H11": {"Vzz_1e21_V_per_m2": 2.49, "asymmetry": 0.08, "isotope": "2H", "quadrupole_coupling_size_MHz": 0.172, "highest_NQR_line_MHz": 0.133}, "H12": {"Vzz_1e21_V_per_m2": 2.77, "asymmetry": 0.04, "isotope": "2H", "quadrupole_coupling_size_MHz": 0.191, "highest_NQR_line_MHz": 0.145}, "O1": {"Vzz_1e21_V_per_m2": 16.7, "asymmetry": 0.5, "Vzz_axis": "at 30° to its shortest bond (to C)", "isotope": "17O", "quadrupole_coupling_size_MHz": 10.4, "highest_NQR_line_MHz": 2.98}, "O2": {"Vzz_1e21_V_per_m2": -18.7, "asymmetry": 0.3, "Vzz_axis": "at 88° to its shortest bond (to C)", "isotope": "17O", "quadrupole_coupling_size_MHz": 11.6, "highest_NQR_line_MHz": 3.42}, "O3": {"Vzz_1e21_V_per_m2": -18.3, "asymmetry": 0.31, "Vzz_axis": "at 88° to its shortest bond (to C)", "isotope": "17O", "quadrupole_coupling_size_MHz": 11.3, "highest_NQR_line_MHz": 3.33}}}, "ground_state": {"method": "r²SCAN+rVV10", "program": "dft", "energy_above_hull_meV_per_atom": 213, "magnetic_order": "none"}, "notes_on_the_results": {"notes": ["By Löwdin's projections, O1's p orbital along the axis of Vzz holds 1.26 electrons, and the two across it 1.72 each on average; O2's p orbital along the axis of Vzz holds 1.86 electrons, and the two across it 1.43 each on average; O3's p orbital along the axis of Vzz holds 1.85 electrons, and the two across it 1.44 each on average. These counts move charge from anions to cations, so they compare only between sites with like neighbours, and to about 0.03 electron. In our tests such counts followed large changes of a gradient, but not always those of about 10%.", "Where the asymmetry is near 1, Vzz's sign and axis say little.", "The remaining notes are on the crystal's structure and ground state.", "Its volume ends 9% smaller than in the measured structure from which it began. The calculation leaves out thermal and zero-point expansion."]}, "run_times": {"this_property": ["r²SCAN+rVV10 single point with electric field gradients (52 atoms, 100 k-points): 33 s on 16 vCPUs (Intel Xeon).", "r²SCAN+rVV10 single point (52 atoms, 100 k-points): 18 s on 16 vCPUs (AMD EPYC).", "Together these used 14 vCPU-minutes."]}}